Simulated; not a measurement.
{"formula": "Ba2AlGe3", "space_group": "Fmmm", "property": "plasma frequency and Fermi velocity", "method": {"name": "r²SCAN", "program": "The DFT code and BoltzTraP2 26.3.1", "known_error": "In our tests on 28 metals, its plasma frequencies missed the measured ones by 13% in the median and were mostly too high, most of all in the magnets Fe and FeSn, at 1.7 and 2.6 times the measured."}, "notes": ["BoltzTraP2 interpolated the bands from 280 irreducible k-points. The sums over the Fermi surface are at 300 K, without spin–orbit coupling. The plasma frequency is Drude's, unscreened. All electrons are taken to have one mean free path λ, which isn't calculated. Correlations that make electrons heavier are left out."], "values": {"plasma_frequency_eV": 3.51, "rms_fermi_velocity_1e5_m_per_s": 5.26, "resistivity_times_mean_free_path_1e-16_ohm_m2": 22.8, "lowest_plasma_frequency_eV": 1.95, "highest_plasma_frequency_eV": 4.21, "resistivity_times_mean_free_path_along_best_axis_1e-16_ohm_m2": 16.6, "resistivity_times_mean_free_path_along_worst_axis_1e-16_ohm_m2": 61.8}, "structure": {"cell": {"a": 8.833, "b": 10.134, "c": 15.103}, "sites": [["Ba", "8f", 0.25, 0.25, 0.25], ["Ba", "8h", 0, 0.2397, 0], ["Al", "8i", 0, 0, 0.3351], ["Ge", "8i", 0, 0, 0.1687], ["Ge", "16n", 0.2444, 0, 0.4159]], "relaxed_in": "r²SCAN", "starting_structure": "a calculated one from the Alexandria database"}, "ground_state": {"method": "r²SCAN", "program": "dft", "energy_above_hull_meV_per_atom": 73, "magnetic_order": "none"}, "notes_on_the_results": {"notes": ["The plasma frequency is 4.21 eV along a, 3.93 along c and 1.95 along b, with a root mean square of 3.51. On their own k-mesh, these sums have 0.48 states per eV and atom at the Fermi level.", "The resistivity times λ is 16.6 × 10⁻¹⁶ Ω m² along a, 18.2 along c and 61.8 along b, with a harmonic mean of 22.8."]}, "run_times": {"this_property": ["r²SCAN single point with band energies, 5 runs (12 atoms, 147 k-points): from 15 s (bands at 50 k-points) to 41 s (bands at 320 k-points) on 16 vCPUs, summing to 2.8 min.", "BoltzTraP2, band interpolation and Boltzmann transport, 3 runs (12 atoms): from 4 s (6 bands, 50 irreducible k-points) to 6 s (7 bands, 280 irreducible k-points) on 4 vCPUs (AMD EPYC), summing to 16 s.", "Together these used 45 vCPU-minutes."]}}